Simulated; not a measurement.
{"formula": "Sr(ClO3)2", "space_group": "Fdd2", "property": "electric field gradients and quadrupole couplings", "method": {"name": "r²SCAN", "program": "dft", "known_error": "In our tests on 74 crystals, 83 quadrupole couplings of various elements lay typically 10% from the measured ones, and within 25% four times in five, though small ones can be far off."}, "notes": ["The gradients are for atoms at rest. Vzz is the tensor's principal value of largest size. A coupling is the size of eQVzz/h, for the isotope's tabulated quadrupole moment Q (Stone, IAEA, INDC(NDS)-0833, 2021). A site's number counts its element's sites in the structure's order.", "The remaining notes are on the crystal's structure and ground state.", "The gap in r²SCAN is typically 20 to 30% too narrow, by our tests."], "structure": {"cell": {"a": 11.528, "b": 12.619, "c": 7.466}, "sites": [["Sr", "8a", 0, 0, 0], ["Cl", "16b", 0.0533, 0.2309, 0.6862], ["O", "16b", 0.0116, 0.368, 0.231], ["O", "16b", 0.0407, 0.1927, 0.1297], ["O", "16b", 0.1224, 0.2088, 0.5243]], "relaxed_in": "r²SCAN", "starting_structure": "a calculated one from the Materials Project"}, "values": {"sites": {"Sr": {"Vzz_1e21_V_per_m2": 3.1, "asymmetry": 0.27, "isotope": "87Sr", "quadrupole_coupling_size_MHz": 22.8, "highest_NQR_line_MHz": 3.78}, "Cl": {"Vzz_1e21_V_per_m2": -29.0, "asymmetry": 0.03, "Vzz_axis": "at 67° to its shortest bond (to O)", "isotope": "35Cl", "quadrupole_coupling_size_MHz": 57.2, "highest_NQR_line_MHz": 28.6}, "O1": {"Vzz_1e21_V_per_m2": 18.8, "asymmetry": 0.1, "isotope": "17O", "quadrupole_coupling_size_MHz": 11.7, "highest_NQR_line_MHz": 3.49}, "O2": {"Vzz_1e21_V_per_m2": 19.1, "asymmetry": 0.14, "isotope": "17O", "quadrupole_coupling_size_MHz": 11.8, "highest_NQR_line_MHz": 3.53}, "O3": {"Vzz_1e21_V_per_m2": 18.5, "asymmetry": 0.17, "isotope": "17O", "quadrupole_coupling_size_MHz": 11.4, "highest_NQR_line_MHz": 3.41}}}, "ground_state": {"method": "r²SCAN", "program": "dft", "energy_above_hull_meV_per_atom": 115, "magnetic_order": "none"}, "notes_on_the_results": {"notes": ["Among the atoms of Cl, Vzz lies along 4 different directions.", "By Löwdin's projections, Cl's p orbital along the axis of Vzz holds 1.47 electrons, and the two across it 0.95 each on average. These counts move charge from anions to cations, so they compare only between sites with like neighbours, and to about 0.03 electron. In our tests such counts followed large changes of a gradient, but not always those of about 10%."]}, "run_times": {"this_property": ["r²SCAN single point with electric field gradients (18 atoms, 189 k-points): 27 s on 4 vCPUs (AMD EPYC).", "r²SCAN single point (18 atoms, 189 k-points): 40 s on 4 vCPUs (AMD EPYC).", "Together these used 4.5 vCPU-minutes."]}}